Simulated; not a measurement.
{"reaction": "CCl → C + Cl", "what": "Loss of Cl from carbon monochloride as a radical, in the gas", "about": "Each species is calculated as one uncharged molecule in vacuum, in its lowest form found, whatever its form in a real solid, liquid or vapour. Molecules are chosen to fill series, and some have never been made.", "series": ["Loss of Cl from MCl as a radical, in the gas", "Loss of X from CX as a radical, in the gas", "Loss of Cl from CClₙ as a radical, in the gas"], "method": {"program": "The DFT code, in Gaussian basis sets, with all electrons and scalar relativity (X2C).", "structures": "Shapes, conformers and spins were searched with the learned potential OrbMol-v2. The lowest few of each spin were then relaxed in PBE0-D3(BJ), which also gave the harmonic vibrations. That used x2c-TZVPPall on C and H, and the energies' basis on other atoms.", "energies": "Single points on those structures, each with a search for lower electronic states, in x2c-TZVPPall (quadruple zeta from K on) with added diffuse functions, and with no counterpoise correction. Open shells are unrestricted, and so is a singlet where that lowers it. Each species has the spin that is lowest in ωB97M-V, which is the main method. ωB97M(2) is a double hybrid.", "CCSD(T)": "On restricted Hartree–Fock orbitals, in x2c-TZVPPall, plus MP2's change on going to x2c-QZVPPall with added diffuse functions. Hf to Hg instead have cc-pwCVTZ-PP and cc-pwCVQZ-PP, with core potentials. The valence is correlated, with any shells just under it, and the rest is frozen. It isn't extrapolated to a complete basis.", "thermal_terms": "An ideal gas at 1 bar, of rigid rotors with PBE0-D3(BJ)'s unscaled harmonic vibrations. The entropy of modes under about 100 cm⁻¹ is damped by Grimme's formula. Only one conformer counts, so entropies and free energies of floppy molecules are rough. All the methods share these terms, and the spin–orbit shift.", "charges_and_bond_orders": "Intrinsic charges and spin populations come from the DFT code's own form of intrinsic atomic orbitals, and bond orders are Wiberg–Mayer indices in similar orbitals.", "spin_orbit_coupling": "Only degenerate radicals' first-order lowering is counted, from their PBE0 orbitals, or for a free atom from the DFT code's built-in PBE atom."}, "check_against_measurements": "On 36 measured main-group bond enthalpies (nearly all to H, halogens or alkyls, and none of them to Ga or In), ωB97M-V is off by a mean of 10 kJ/mol (3.1%), and passes the marks that were set beforehand. Its changes between like molecules are 18% off, and 40 of the 40 clear ones have the right sign. The other methods' mean errors are PBE0-D3(BJ) 4.7% on 39, r²SCAN-D4 5.4% on 39, ωB97M(2) 3.3%, CCSD(T) 3.3% on 38. Cases that the two ωB97M functionals were probably fitted to don't count for those.", "check_of_the_search": "Of 139 random reactions that were searched again, with 2.5 times the effort and other random starts, 0 of 263 species and 2 of 32 saddles came out over 4 kJ/mol lower. The largest fall in a barrier was 41 kJ/mol (13%). The reaction enthalpies moved by a mean of 0.1 kJ/mol (0.04%). That leaves out 1 whose repeat hadn't ended.", "products_less_reactants": {"enthalpy_at_298_K_kJ_per_mol": {"ωB97M-V": 408.3, "PBE0-D3(BJ)": 420.6, "r²SCAN-D4": 419.6, "ωB97M(2)": 396.7, "CCSD(T)": 391.7}, "agreement": "The 5 values agree on its sign. They span 29 kJ/mol, or 7% of ωB97M-V's.", "its_parts_kJ_per_mol": {"ωB97M-V electronic energy": 413.3, "spin–orbit shift": -3.2, "PBE0-D3(BJ) zero-point energy": -5.3, "heating to 298 K": 3.4}, "PBE0-D3(BJ)_entropy_at_298_K_J_per_mol_K": 99, "ωB97M-V_Gibbs_energy_at_1_bar_kJ_per_mol": {"298 K": 379, "500 K": 358, "700 K": 337}, "D3(BJ)_dispersion's_part_of_PBE0's_value_kJ_per_mol": 1.9}, "the_broken_bond_in_PBE0-D3(BJ)": {"ligand": "Cl", "distances_Å": {"C–Cl": 1.644}, "bond_order": 1.67, "relaxed_force_constant_N_per_m": 416, "ligand's_intrinsic_charge_e": 0.22, "ligand's_Bader_charge_e": -0.16, "electronic_energy_to_part_the_unrelaxed_fragments_kJ_per_mol": 425, "their_relaxation_afterwards_kJ_per_mol": {"the rest": 0, "the ligand": 0}}, "ceilings_on_the_rate": {"method": "A rough ceiling, as no path was searched: the equilibrium constant, times the rate at which the two products would rejoin if every collision of hard spheres 5 Å across did so, and at most kT/h. A barrier to rejoining, a change of spin or the need to line up makes the real rate lower, perhaps by powers of ten. It's the forward rate alone, in the high-pressure limit, so a small molecule at a reactor's pressure can be far slower, and a surface far faster. The rates aren't checked against measurements, and an error of 10 kJ/mol changes one 8-fold at 300 °C. The methods share their entropies, whose error can be tenfold too, and isn't in the spread.", "200 °C": {"log10_of_the_rate_per_s": {"ωB97M-V": -29.8, "PBE0-D3(BJ)": -31.1, "r²SCAN-D4": -31.0, "ωB97M(2)": -28.5, "CCSD(T)": -27.9}, "spread_across_methods_in_powers_of_ten": 3.2, "in_ωB97M-V": {"set_by": "the products' parting", "ΔH_kJ_per_mol": 410, "log10_of_the_prefactor_of_exp(−ΔH/RT)_per_s": 15.5}}, "300 °C": {"log10_of_the_rate_per_s": {"ωB97M-V": -21.9, "PBE0-D3(BJ)": -23.0, "r²SCAN-D4": -22.9, "ωB97M(2)": -20.8, "CCSD(T)": -20.4}, "spread_across_methods_in_powers_of_ten": 2.6, "in_ωB97M-V": {"set_by": "the products' parting", "ΔH_kJ_per_mol": 411, "log10_of_the_prefactor_of_exp(−ΔH/RT)_per_s": 15.6}}, "400 °C": {"log10_of_the_rate_per_s": {"ωB97M-V": -16.4, "PBE0-D3(BJ)": -17.3, "r²SCAN-D4": -17.2, "ωB97M(2)": -15.5, "CCSD(T)": -15.1}, "spread_across_methods_in_powers_of_ten": 2.2, "in_ωB97M-V": {"set_by": "the products' parting", "ΔH_kJ_per_mol": 412, "log10_of_the_prefactor_of_exp(−ΔH/RT)_per_s": 15.6}}}, "species": [{"species": "CCl", "name": "carbon monochloride", "formula": "CCl", "spin": "doublet", "⟨S²⟩_in_ωB97M-V": 0.754, "spins_tried": ["doublet", "quartet"], "starts_relaxed": {"by the learned potential": 18, "by DFT, until clearly higher": 2}, "in_PBE0-D3(BJ)": {"bonds_to_the_centre": [{"ligand": "Cl", "count": 1, "distances_Å": {"C–Cl": 1.644}, "bond_order": 1.67, "relaxed_force_constant_N_per_m": 416, "ligand's_intrinsic_charge_e": 0.22}], "centre's_charge_e": {"intrinsic": -0.22, "Bader": 0.16}, "centre's_intrinsic_spin_population": 0.92, "dipole_moment_D": 1.5, "highest_filled_level_eV": -6.4, "orbital_gap_eV": 3.06, "zero_point_energy_kJ_per_mol": 5.3, "entropy_at_298_K_J_per_mol_K": 224, "strongest_harmonic_infrared_bands_[cm⁻¹,km/mol]": [[887, 129]], "atoms_Å": "C 0.000 0.000 0.000; Cl -1.535 -0.404 0.427"}}, {"species": "C", "name": "carbon atom", "formula": "C", "spin": "triplet", "⟨S²⟩_in_ωB97M-V": 2.002, "spins_tried": ["singlet", "triplet"], "electronic_energies_of_other_low_spins_over_this_one_kJ_per_mol": {"broken-symmetry singlet (a mixture of spins, with ⟨S²⟩ = 1.00 in ωB97M-V)": {"ωB97M-V": 63.8, "PBE0-D3(BJ)": 39.5, "r²SCAN-D4": 50.2, "ωB97M(2)": 69.1}}, "in_PBE0-D3(BJ)": {"centre's_intrinsic_spin_population": 2.0, "dipole_moment_D": 0.0, "highest_filled_level_eV": -7.64, "orbital_gap_eV": 3.62, "zero_point_energy_kJ_per_mol": 0.0, "entropy_at_298_K_J_per_mol_K": 158, "atoms_Å": "C 0.000 0.000 0.000"}}, {"species": "Cl", "name": "chlorine atom", "formula": "Cl", "smiles": "[Cl]", "spin": "doublet", "⟨S²⟩_in_ωB97M-V": 0.752}], "run_times": ["search over shapes, conformers and spins, with the learned potential OrbMol-v2 (2 atoms): 10 s on 4 vCPUs (AMD EPYC).", "PBE0-D3(BJ) relaxations and vibrations, in the DFT code, 3 runs (1 to 2 atoms): 5 to 11 s each on 4 vCPUs (AMD EPYC, Intel Xeon).", "single points in four functionals, with PBE0's charges and bond orders, in the DFT code, 4 runs (1 to 2 atoms): 7 to 11 s each on 4 vCPUs (AMD EPYC, Intel Xeon).", "CCSD(T) in a triple-zeta basis, and MP2 in a quadruple-zeta one, in the DFT code, 3 runs (1 to 2 atoms): 4 to 8 s each on 4 vCPUs (AMD EPYC).", "PBE0-D3(BJ) single points of the two unrelaxed fragments, in the DFT code (1 atoms): 6 s on 4 vCPUs (AMD EPYC)."]}